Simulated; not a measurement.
{"formula": "C15H11N3O6", "space_group": "P-1", "property": "spin–orbit splittings at the band edges", "method": {"name": "r²SCAN with spin–orbit coupling", "program": "dft", "known_error": "In our tests on 11 semiconductors with no atom heavier than tellurium, r²SCAN's split-off energies were typically 5% under the measured ones (in Carrier and Wei, arXiv:cond-mat/0403409), while its gaps are usually too narrow, and its spin splittings have had only one test against measurement (Sakano et al., arXiv:1205.3005)."}, "notes": ["The bands, and so the gap, were made self-consistent with spin–orbit coupling, with no atom moved.", "The crystal has an inversion, which with time reversal keeps every level twofold, so no band's spins are split.", "Coordinates of k are in the reciprocal axes of the conventional cell.", "The remaining notes are on the crystal's structure and ground state.", "In a crystal of molecules, the gap in r²SCAN+rVV10 was typically 35 to 45% narrower than by G₀W₀ in our tests."], "values": {"r²SCAN_gap_without_the_coupling_eV": 2.85, "r²SCAN_gap_with_the_coupling_eV": 2.85, "valence_top_at": "zone-boundary point k = (0.5, −0.5, 0)", "conduction_bottom_at": "zone-boundary point k = (0, 0.5, 0)", "valence_spin_splitting_meV": 0, "valence_spin_splitting_coefficient_α_eV_Å": 0, "conduction_spin_splitting_meV": 0, "conduction_spin_splitting_coefficient_α_eV_Å": 0}, "structure": {"cell": {"a": 8.016, "b": 9.01, "c": 9.73, "alpha": 98.37, "beta": 93.82, "gamma": 97.32}, "sites": [["C", "2i", 0.0039, 0.4731, 0.1891], ["C", "2i", 0.013, 0.3183, 0.188], ["C", "2i", 0.0635, 0.7617, 0.7162], ["C", "2i", 0.0837, 0.4458, 0.7147], ["C", "2i", 0.1534, 0.6809, 0.6211], ["C", "2i", 0.1633, 0.5263, 0.6203], ["C", "2i", 0.2818, 0.026, 0.1129], ["C", "2i", 0.2985, 0.0525, 0.9781], ["C", "2i", 0.3063, 0.6037, 0.4516], ["C", "2i", 0.3354, 0.0919, 0.3739], ["C", "2i", 0.3492, 0.1301, 0.2296], ["C", "2i", 0.3828, 0.1913, 0.957], ["C", "2i", 0.3966, 0.2274, 0.8131], ["C", "2i", 0.4363, 0.2667, 0.2056], ["C", "2i", 0.4528, 0.2979, 0.0713], ["H", "2i", 0.0691, 0.5319, 0.1146], ["H", "2i", 0.0539, 0.8803, 0.7152], ["H", "2i", 0.0824, 0.2604, 0.1099], ["H", "2i", 0.0883, 0.326, 0.7136], ["H", "2i", 0.2447, 0.9677, 0.8908], ["H", "2i", 0.2677, 0.8297, 0.4835], ["H", "2i", 0.2927, 0.3753, 0.4848], ["H", "2i", 0.3439, 0.1464, 0.6195], ["H", "2i", 0.3838, 0.6062, 0.3646], ["H", "2i", 0.4792, 0.5953, 0.9446], ["H", "2i", 0.4925, 0.3494, 0.2939], ["O", "2i", 0.0395, 0.8919, 0.1724], ["O", "2i", 0.2305, 0.7655, 0.0851], ["O", "2i", 0.3176, 0.9552, 0.3848], ["O", "2i", 0.3335, 0.1135, 0.7149], ["O", "2i", 0.3455, 0.2012, 0.474], ["O", "2i", 0.4576, 0.3519, 0.7904], ["N", "2i", 0.1777, 0.8831, 0.1274], ["N", "2i", 0.2452, 0.7236, 0.5147], ["N", "2i", 0.2604, 0.4834, 0.5126]], "relaxed_in": "r²SCAN+rVV10", "starting_structure": "a measured one from the Crystallography Open Database"}, "ground_state": {"method": "r²SCAN+rVV10", "program": "dft", "energy_above_hull_meV_per_atom": 289, "magnetic_order": "none"}, "notes_on_the_results": {"notes": ["Without the coupling, neither edge is a threefold level that lies clear of the other bands, so no split-off energy is given.", "The remaining notes are on the crystal's structure and ground state.", "Its volume ends 6% smaller than in the measured structure from which it began. The calculation leaves out thermal and zero-point expansion."]}, "run_times": {"this_property": ["r²SCAN single point, 2 runs (70 atoms): 31 s (18 k-points) and 43 s (60 k-points) on 16 vCPUs (Intel Xeon).", "r²SCAN single point with band energies, 2 runs (70 atoms, 18 k-points): 73 s (bands at 96 k-points) and 94 s (bands at 95 k-points) on 16 vCPUs (Intel Xeon).", "r²SCAN+SOC single point with band energies (70 atoms, 18 k-points, with a search for the band edges over many further k-points): 59 s on 16 vCPUs (Intel Xeon).", "Together these used 80 vCPU-minutes."]}}